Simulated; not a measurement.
{"formula": "Sr2CoMoO6", "space_group": "C2/m", "property": "core-level binding energy in X-ray photoemission", "of": {"line": "Sr 3d5/2"}, "method": {"name": "HSE06 without the valence electrons' spin–orbit coupling, with a core electron taken out of one atom in a supercell of 60 atoms, and the valence electrons relaxed (ΔSCF)", "program": "dft", "known_error": "In our tests without moments, this calculation in HSE06 put 15 measured lines of elements past Ti too low by 0.4 to 2.8 eV, so only differences between one element's crystals should be set against measurements."}, "notes": ["The spins were started in the crystal's antiferromagnetic order, but without its U.", "Counted from the valence band's top, an energy tells as much of that top as of the atom's charge, and a spectrum that is counted from the Fermi level would lie higher.", "The energies are the calculation's own, with no measured line to set their scale. In the supercell, the DFT code's search for a lower state of the electrons was off. Satellites, vibrations and surfaces are left out.", "The remaining notes are on the crystal's structure and ground state.", "In our tests on oxides, the gap in r²SCAN with a U missed measured ones by 0.5 eV on average, and was about as often too wide as too narrow.", "r²SCAN+U can choose the wrong magnetic order, or give one to a crystal that really has none.", "With a U, an order of the d orbitals can distort a crystal far more than it really does."], "structure": {"cell": {"a": 9.689, "b": 5.58, "c": 5.632, "beta": 125.52}, "sites": [["Sr", "4i", 0.2512, 0, 0.7553], ["Co", "2a", 0, 0, 0], ["Mo", "2d", 0, 0.5, 0.5], ["O", "4i", 0.2602, 0, 0.3149], ["O", "8j", 0.0289, 0.2593, 0.7677]], "relaxed_in": "r²SCAN+U (U = 2.3 eV on Co and 2.7 eV on Mo)", "starting_structure": "a calculated one from the Materials Project"}, "values": {"binding_energy_from_the_valence_band_top_eV": 130.61, "counted_from": "the valence band's top"}, "ground_state": {"method": "r²SCAN+U", "program": "dft", "energy_above_hull_meV_per_atom": 0, "magnetic_order": "antiferromagnetic"}, "notes_on_the_results": {"notes": ["The same calculation in plain r²SCAN gives 133.18 eV. Part of that difference is the core's own, and alike in all of the element's crystals.", "The hole leaves the supercell charged. The DFT code adds 0.39 eV for its periodic images, with the electrons' permittivity of 5.9 that it gives in PBEsol+U.", "The remaining notes are on the crystal's structure and ground state.", "The crystal's relaxation began in space group Fm-3m with 10 atoms in the primitive cell, and didn't keep that symmetry."]}, "run_times": {"this_property": ["HSE06 single point (20 atoms, 36 k-points, spin-polarised): 4.9 min on 16 vCPUs (AMD EPYC).", "PBEsol+U DFPT permittivity and Born charges with their ground state (20 atoms, 72 k-points, further k-points of its own for the field's response, spin-polarised): 3.2 min on 16 vCPUs (AMD EPYC).", "pydefect, image-charge correction: 2 s on 4 vCPUs (Intel Xeon).", "HSE06 ΔSCF core-level binding energy from a ground state and a core-hole run (60 atoms, 12 k-points, spin-polarised): 71 min on 32 vCPUs (Intel Xeon).", "r²SCAN+U single point (20 atoms, 36 k-points, spin-polarised): 18 s on 4 vCPUs (AMD EPYC).", "r²SCAN single point (20 atoms, 36 k-points, spin-polarised): 33 s on 4 vCPUs (AMD EPYC).", "r²SCAN ΔSCF core-level binding energy from a ground state and a core-hole run (60 atoms, 12 k-points, spin-polarised): 3.7 min on 16 vCPUs (AMD EPYC).", "Together these used 41 vCPU-hours."]}}